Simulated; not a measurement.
{"formula": "La3MgCo", "space_group": "C2/m", "property": "optical response and colour of a metal", "method": {"name": "r²SCAN", "program": "dft", "known_error": "In our tests on 21 metals, its reflectance near 633 nm missed the measured one by 4 percentage points in the median, but by 19 to 28 in copper, TiN and AuAl₂, and in an earlier test by 38 in VN."}, "notes": ["The spectrum is that of independent particles, without local fields or spin–orbit coupling. The free electrons' damping isn't calculated, but taken as 0.1 eV. The transitions between bands are smeared by 0.1 eV, and their lifetimes, which would smooth peaks and dips, are left out.", "A reflectance is a flat surface's at normal incidence, and the colour is that of its mirror reflection in daylight. They and ε are means over polarisations. The film is free-standing and has that mean ε, and the sunlight is AM1.5G. The sphere is far smaller than the wavelength, and a value for a range is a mean over photon energy.", "r²SCAN misplaces the f levels of La, so the transitions from or to them are unreliable.", "The lowest plasmon is taken as the first energy at which ε₁ rises through zero with an ε₂ under 2, or under 5 if that zero is sharp. The strongest peak of energy loss can lie far higher. Over 8 eV ε₁ often grazes zero, so the plasmon can be many eV wide, and another zero could have counted. Its energy hasn't been tested against measurement.", "The remaining notes are on the crystal's structure and ground state.", "r²SCAN puts the magnetic metals Cr, Fe and Co too low in energy beside many of their compounds, so one that has been made can seem unstable, most of all where that element is among its competing phases."], "structure": {"cell": {"a": 12.34, "b": 5.76, "c": 9.303, "beta": 112.95}, "sites": [["La", "4i", 0.1006, 0, 0.2261], ["La", "4i", 0.1544, 0, 0.6646], ["La", "4i", 0.3696, 0, 0.0764], ["Mg", "4i", 0.3986, 0, 0.5484], ["Co", "4i", 0.1276, 0, 0.9363]], "relaxed_in": "r²SCAN", "starting_structure": "a calculated one from the Alexandria database"}, "values": {"unscreened_plasma_energy_of_free_electrons_eV": 2.15, "least_unscreened_plasma_energy_over_polarisations_eV": 2.07, "polarisation_of_plasmon_and_onset": "none, as they are those of the mean ε", "lowest_plasmon_eV": 10.26, "interband_onset_eV": null, "reflectance_percent": {"450 nm": 60, "550 nm": 60, "633 nm": 60, "650 nm": 60}, "permittivity_at_633_nm": {"ε1": -5.5, "ε2": 22}, "interband_ε2": {"0.5 eV": 94, "0.75 eV": 58, "1 eV": 43, "1.25 eV": 32, "1.5 eV": 25, "2 eV": 21, "3 eV": 10, "5 eV": 3.8}, "plasmonic_quality_−ε1/ε2_at_633_nm": 0.25, "colour_CIELAB": {"L*": 82, "a*": 0, "b*": 0, "C*": 0}, "sunlight_absorbed_by_an_opaque_piece_percent": 37, "daylight_through_a_10_nm_film_percent": 22, "width_of_hyperbolic_range_eV": 0.0, "absorption_of_a_small_sphere_in_water_um2_per_um3": {"400 to 700 nm": 17, "700 to 1350 nm": 5.0}, "mean_interband_ε2_from_800_to_2500_nm": 46}, "ground_state": {"method": "r²SCAN", "program": "dft", "energy_above_hull_meV_per_atom": 74, "magnetic_order": "none"}, "notes_on_the_results": {"notes": ["The free electrons' plasma energy is 2.15 eV (2.3 at 6° from a, 2.1 nearly perpendicular to the ab plane and 2.1 along b). With the transitions between bands, the lowest plasmon lies at 10.26 eV, where the mean ε₁ rises through zero and ε₂, with the free electrons' part, is 0.54.", "The mean ε₂ of the transitions between bands is already over 1 at 0.3 eV, the lowest energy that is looked at, so no onset is given. A clear window, in which it stays under 1 just above the plasmon, is looked for only where the plasmon lies under 5 eV.", "At 633 nm, depending on the polarisation, the reflectance runs from 59 to 62%, a contrast of 3 points.", "The absorption of a small sphere of it in water has no strong, clear peak between 0.5 and 5 eV, but rises to 136 μm² per μm³ by 5 eV. The sphere's plasmon needs ε₁ near −3.5 and a small ε₂.", "From 0.3 eV, the lowest energy that is looked at, to 1.00 eV, ε₁ is negative for one polarisation and positive for another. But to count as hyperbolic it has to be larger in size than ε₂ in both, and no such range is 0.05 eV wide. Within that stretch it comes nearest at 0.64 eV, where ε is −22 + 70i along b and 4.1 + 66i perpendicular to the bc plane."]}, "run_times": {"this_property": ["r²SCAN single point with independent-particle optics (10 atoms, 240 k-points, 226 bands, k·p interpolation between the k-points): 2.5 min on 16 vCPUs (Intel Xeon)."]}}